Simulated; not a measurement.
{"formula": "Au(BF4)F", "space_group": "P4/n", "property": "vacancy", "of": {"defect": "Au vacancy", "charge": 0}, "method": {"name": "r²SCAN supercell, relaxed in a fixed cell", "program": "dft", "known_error": "In 25 pure metals the vacancy's energy was 0.3 eV from the measured one on average and up to 1.1 eV off, and five vacancies other than O's in compounds with a gap were 0.2 to 1.1 eV too low; no alloy or metallic compound was checked, and of magnetic compounds only two oxides, whose O vacancies were 0.3 and 0.9 eV too high."}, "notes": ["Only the neutral defect was calculated, though in a crystal with a gap a charged one may cost less.", "The values leave out spin–orbit coupling.", "The remaining notes are on the crystal's structure and ground state.", "With spin–orbit coupling a gap in r²SCAN is usually too narrow, so it needn't be nearer the real one than the gap without.", "r²SCAN can choose the wrong magnetic order, or give one to a crystal that really has none."], "caution": "The crystal's structure or ground state is in some doubt; see the notes after the results.", "values": {"formation_energy_with_its_atom_put_in_its_element_eV": null, "element_as": null, "change_of_net_moment_muB": null}, "structure": {"origin_choice": 2, "cell": {"a": 6.693, "c": 4.079}, "sites": [["Au", "2c", 0.25, 0.25, 0.1644], ["B", "2a", 0.25, 0.75, 0], ["F", "2c", 0.25, 0.25, 0.6645], ["F", "8g", 0.1017, 0.6628, 0.8034]], "relaxed_in": "r²SCAN", "starting_structure": "a guess, made by putting other elements into another crystal's structure, and relaxing or resizing it with learned potentials"}, "ground_state": {"method": "r²SCAN", "program": "dft", "energy_above_hull_meV_per_atom": 34, "magnetic_order": "antiferromagnetic"}, "notes_on_the_results": {"notes": ["Its energy isn't settled. Of the 59 atoms over 5.5 Å away, it moves 13 by more than the 0.5 Å that is allowed. The largest such move is F's 0.78 Å, so the supercell may be too small for it, or the crystal unstable. The crystal itself has a lower form, into which the defect lets it relax. With the atom put back, the supercell of 112 atoms relaxes to 11 meV per atom under the crystal, or 1.23 eV in all. There F has moved furthest, by 0.57 Å, and to within 0.1 Å the space group is P2_1/c. In a supercell of 112 atoms that repeats every 12.5 Å, the calculation gave 1.02 eV for the vacancy, against fcc Au (space group Fm-3m). The vacancy is set against the supercell relaxed without it, which lies 1.23 eV under the undistorted crystal. The cell's net moment changed by 1.00 μB. A lone vacancy's energy in this crystal may be very different, so nothing here counts as a value. A learned potential (PET-OMat) finds the crystal itself ready to distort, as DFT does, so DFT started from the undistorted crystal. There was no general search for other minima, and one may be lower. Six further starting structures for DFT had a new bond between two of the vacancy's anions, or one anion moved into the empty site. One of the first kind gave the lowest form, though those anions moved apart again. Its lead over the other forms may include the crystal's own gain.", "The remaining notes are on the crystal's structure and ground state.", "Without a U, the gap in r²SCAN of a compound with moments on an open d shell can be several times too narrow."]}, "run_times": {"this_property": ["The learned potential PET-OMat, relaxations of a supercell with a vacancy (111 atoms, 1 defect position): 4.0 min on 16 vCPUs (AMD EPYC).", "r²SCAN relaxation in a fixed cell, 8 runs (2×2×2 k-mesh, spin-polarised): from 2.7 min (111 atoms, 10 steps) to 16 min (111 atoms, 37 steps) on 16 vCPUs, summing to 57 min.", "r²SCAN single point, 19 runs (spin-polarised): from 10 s (28 atoms, 32 k-points) to 4.9 min (111 atoms, 3×3×3 k-mesh) on 16 vCPUs, summing to 31 min.", "Together these used 24 vCPU-hours.", "Its runs, timed or not, include those on the perfect crystal, but not any shared ones behind its element's energy."]}}